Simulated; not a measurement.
{"property": "migration barrier of a dopant or an impurity", "host": "C", "host_structure": "diamond-cubic", "guest": "Au", "defect": "interstitial Au", "charge": -1, "unpaired_electrons": 0, "choice_of_charge": "A rough first look in r²SCAN tried the charges +3, +1, 0 and −1. This one was taken as the lowest of those over part of the gap. It needn't be the stable one at a given Fermi level.", "definition": "The highest point of the lowest path that was found on which the guest can travel without end in at least one direction, counted from the defect's lowest form (a form is a relaxed local minimum), at a fixed charge and spin. As for diffusion in equilibrium, the path needn't pass through that form, though a guest that starts there has to get out of it first. The guest may take a host atom's site while that atom stays beside it (within 3.3 Å for the lowest form, unless the path has a lower one, and about 4.7 Å on the way, or 0.3 Å more in the larger cell). It leaves out the energy to form the defect, and any trapping at others.", "method": "Plane-wave PAW DFT in our DFT code, on the host's r²SCAN lattice, with the supercell fixed and all atoms free. Forms were relaxed from many starts and joined by climbing-image elastic bands, in r²SCAN at 420 eV, in 128 sites with one mean-value k-point. The search then went on from its low forms and hops in 432 sites with the Γ point. In all it took 214 relaxations and 258 bands in r²SCAN. r²SCAN's barrier is from single points on the deciding structures, at 520 eV with one mean-value k-point. HSE06's adds to each of those the change from r²SCAN to HSE06 in the 128-site cell, where both relaxed the forms and the bands. HSE06 had no search of its own. The barrier has no spin polarisation. Single points at 420 eV, with the searches' k-points, then tested the lowest form and the highest saddle against r²SCAN's triplet and, if that lay under 2.5 eV above, against a start with opposite spins. Warnings about magnetism can come from those. A charged cell has a uniform background, and no correction, which would nearly cancel in a barrier. There is no zero-point, thermal, spin–orbit or added dispersion term.", "known_errors": "Against measured barriers of interstitials, r²SCAN missed 13 in covalent semiconductors, mostly silicon, by 0.11 eV on average (at worst 0.75 too low); 5 of H, Li and He in TiO₂, SnO₂ and In₂O₃ by 0.42 eV on average (at worst 1.15 too low); and 10 loosely measured ones, most in nitrides, by 0.43 eV on average (at worst 1.15 too low). HSE06 did about as well. None was of a halogen or in HfO₂, ZrO₂ or Al₂O₃, and a measured barrier can include trapping or be along a harder direction. The search can miss a lower form or path. A second one, with other random starts and twice the effort, moved 3 of 97 barriers by over 0.1 eV. VASP, on the same structures, came within 0.02 eV of 18 r²SCAN barriers of closed-shell defects in hosts with a gap, on average, and 0.11 at worst.", "migration_barrier_eV": {"r2SCAN": 7.44, "HSE06": 7.49}, "r2SCAN_barrier_is_for_travel": "in all three dimensions", "directions": {"about": "These are r²SCAN's as relaxed, and those by extent count from form A. Directions and planes are in the conventional cell, and stand for their equivalents, which together may span more dimensions than one path does. All but the lowest had a lighter search, and so are upper bounds.", "r2SCAN_barriers_by_extent_of_travel_eV": {"in all three dimensions": 7.42}, "if_it_never_rests_on_a_host_site": {"r2SCAN_barrier_eV": 7.57, "from_a_form_whose_r2SCAN_energy_is_eV": 1.84, "which_is": "Au 0.6 Å from a site of C, with a displaced C atom 3.2 Å from it. Nearest to the guest are 6 C at 1.95 to 2.09 Å."}}, "path": {"about": "Structures and energies here are r²SCAN's as relaxed, before the final single points, and energies count from form A. A letter stands for all of a form's copies by symmetry, and a hop may be taken either way. Up to five of the lowest forms are listed, with those on the path. Other atoms than those named may lie well off their sites.", "forms": {"A": {"r2SCAN_energy_eV": 0.0, "is": "Au 0.4 Å from a site of C, with a displaced C atom 2.5 Å from it. Nearest to the guest are 5 C at 1.94 to 1.97 Å and 1 C at 2.20 Å."}, "B": {"r2SCAN_energy_eV": 1.84, "is": "Au 0.6 Å from a site of C, with a displaced C atom 3.2 Å from it. Nearest to the guest are 6 C at 1.95 to 2.09 Å."}, "C": {"r2SCAN_energy_eV": 2.32, "is": "Au 0.8 Å from a site of C, with a displaced C atom 3.3 Å from it. Nearest to the guest are 6 C at 2.02 to 2.10 Å and 1 C at 2.39 Å."}, "D": {"r2SCAN_energy_eV": 2.42, "is": "Au 0.7 Å from a site of C, with a displaced C atom 2.8 Å from it. Nearest to the guest are 6 C at 1.98 to 2.15 Å and 1 C at 2.44 Å."}, "E": {"r2SCAN_energy_eV": 2.48, "is": "Au 0.7 Å from a site of C, with a displaced C atom 2.6 Å from it. Nearest to the guest are 7 C at 1.99 to 2.15 Å."}, "F": {"r2SCAN_energy_eV": 3.13, "is": "Au on a site of C, with a displaced C atom 2.5 Å from it. Nearest to the guest are 5 C at 1.88 to 2.02 Å."}, "G": {"r2SCAN_energy_eV": 3.91, "is": "Au 0.7 Å from a site of C, with a displaced C atom 2.6 Å from it. Nearest to the guest are 7 C at 2.00 to 2.16 Å."}, "H": {"r2SCAN_energy_eV": 4.59, "is": "Au on a site of C, with a displaced C atom 1.9 Å from it. Nearest to the guest are 5 C at 1.87 to 1.93 Å."}, "I": {"r2SCAN_energy_eV": 4.87, "is": "Au 0.8 Å from a site of C, with a displaced C atom 3.3 Å from it. Nearest to the guest are 7 C at 1.99 to 2.15 Å and 1 C at 2.36 Å."}, "J": {"r2SCAN_energy_eV": 5.59, "is": "Au on a site of C, with a displaced C atom 2.0 Å from it. Nearest to the guest are 5 C at 1.88 to 1.96 Å."}, "K": {"r2SCAN_energy_eV": 5.87, "is": "Au 0.8 Å from a site of C, with a displaced C atom 3.5 Å from it. Nearest to the guest are 6 C at 1.99 to 2.09 Å and 2 C at 2.32 Å."}, "L": {"r2SCAN_energy_eV": 6.56, "is": "Au on a site of C, with a displaced C atom 2.0 Å from it. Nearest to the guest are 5 C at 1.86 to 2.02 Å."}}, "hops": [{"hop": 1, "between": ["A", "F"], "largest_moves": "C by 1.0 Å", "r2SCAN_energies_along_it_eV": [0.0, 2.16, 4.55, 3.15, 3.13]}, {"hop": 2, "between": ["F", "J"], "largest_moves": "C by 0.9 Å", "r2SCAN_energies_along_it_eV": [3.13, 4.52, 4.76, 5.68, 5.59]}, {"hop": 3, "between": ["H", "J"], "largest_moves": "C by 0.5 Å, C by 0.5 Å and C by 0.5 Å", "r2SCAN_energies_along_it_eV": [4.59, 5.16, 5.68, 5.62, 5.59]}, {"hop": 4, "between": ["L", "H"], "largest_moves": "C by 0.6 Å and C by 0.5 Å", "r2SCAN_energies_along_it_eV": [6.56, 6.6, 5.97, 4.84, 4.59]}, {"hop": 5, "between": ["F", "D"], "largest_moves": "C by 2.5 Å", "r2SCAN_energies_along_it_eV": [3.13, 3.58, 4.88, 5.3, 6.17, 7.18, 7.42, 4.35, 2.42], "is_the_highest": true}, {"hop": 6, "between": ["D", "E"], "largest_moves": "C by 1.1 Å", "r2SCAN_energies_along_it_eV": [2.42, 3.84, 5.64, 4.43, 2.48]}, {"hop": 7, "between": ["G", "E"], "largest_moves": "C by 0.9 Å and C by 0.8 Å", "r2SCAN_energies_along_it_eV": [3.91, 5.2, 6.76, 4.17, 2.48]}, {"hop": 8, "between": ["G", "I"], "largest_moves": "C by 0.7 Å", "r2SCAN_energies_along_it_eV": [3.91, 4.44, 5.31, 5.17, 4.87]}, {"hop": 9, "between": ["I", "K"], "largest_moves": "C by 0.7 Å and C by 0.5 Å", "r2SCAN_energies_along_it_eV": [4.87, 5.64, 6.99, 6.28, 5.87]}], "a_sequence_of_hops_that_repeats": [1, 2, 3, 4, 4, 3, 2, 5, 6, 7, 8, 9, 9, 8, 7, 6, 5, 1], "at_the_highest_saddle": "Nearest to the guest are 6 C at 1.96 to 2.14 Å and 1 C at 2.43 Å."}, "r2SCAN_as_relaxed_by_sites_in_the_supercell_eV": {"128": 7.6, "432": 7.42, "128, for the larger cell's form and saddle": 7.6}, "structures": {"about": "The cells are the host's r²SCAN ones. The atoms are those within 4.5 Å of the guest, in Å from it, as r²SCAN relaxed them. The saddle needn't lie beside the lowest form.", "space_group": "Fd-3m (227)", "conventional_cell_ang": [[3.56, 0.0, 0.0], [0.0, 3.56, 0.0], [0.0, 0.0, 3.56]], "supercell_ang": [[0.0, 10.68, 10.68], [10.68, 0.0, 10.68], [10.68, 10.68, 0.0]], "lowest_form": ["Au 0.00 0.00 0.00", "C -0.77 -1.27 1.25", "C 1.27 0.77 1.25", "C 1.28 -1.28 -0.76", "C 0.64 1.31 -1.33", "C -1.31 -0.64 -1.33", "C -1.53 1.53 0.38", "C -0.58 1.49 -1.88", "C -1.49 0.58 -1.88", "C -1.57 -0.29 2.08", "C 0.29 1.57 2.08", "C -1.57 -2.15 0.31", "C 2.15 1.57 0.31", "C 2.16 -0.35 -1.58", "C 0.35 -2.16 -1.58", "C -0.63 2.43 1.18", "C -2.43 0.63 1.18", "C -2.42 -1.26 -0.60", "C 1.26 2.42 -0.60", "C -0.56 -1.30 -2.43", "C 1.30 0.56 -2.43", "C 0.24 -2.06 2.04", "C 2.06 -0.24 2.04", "C 2.07 -2.07 0.23", "C -0.63 0.63 2.93", "C -0.62 -2.98 -0.64", "C 2.98 0.62 -0.64", "C 0.26 3.28 0.23", "C -3.28 -0.26 0.24", "C 0.27 -0.27 -3.30", "C 1.14 -1.14 2.91", "C 1.15 -2.94 1.13", "C 2.94 -1.15 1.13", "C -2.42 2.42 -0.64", "C -2.58 0.87 -2.65", "C -0.87 2.58 -2.65", "C 0.26 -0.26 3.81", "C 3.85 -0.27 0.25", "C 0.27 -3.85 0.25", "C -2.44 -1.15 2.95", "C 1.15 2.44 2.95", "C -2.44 -2.99 1.16", "C 2.99 2.44 1.16", "C -3.38 1.60 -1.58", "C -1.60 3.38 -1.58", "C 1.19 -3.01 -2.46", "C 3.01 -1.19 -2.46", "C -3.33 1.52 2.04", "C -1.52 3.33 2.04", "C -3.31 -2.06 -1.54", "C 2.06 3.31 -1.54", "C -1.51 -2.07 -3.33", "C 2.07 1.51 -3.33", "C -0.63 -2.95 2.93", "C 2.95 0.63 2.93", "C 2.96 -2.96 -0.65", "C -4.19 0.64 -0.67", "C -0.64 4.19 -0.67", "C -1.70 1.70 -3.56", "C -0.67 0.67 -4.24", "C -1.52 1.52 3.81", "C -3.32 -2.05 2.03", "C 2.05 3.32 2.03", "C -1.52 -3.84 -1.54", "C 3.84 1.52 -1.54", "C 2.06 -2.06 -3.33", "C -4.19 -1.15 1.13", "C 1.15 4.19 1.13", "C -2.42 2.42 2.92"], "highest_saddle": ["Au 0.00 0.00 0.00", "C -0.68 -1.24 1.35", "C 1.38 -1.20 -0.72", "C -1.44 -0.80 -1.10", "C 1.36 0.81 1.23", "C -0.10 0.26 -2.09", "C -1.42 1.56 0.39", "C -1.45 0.21 -1.94", "C 0.56 1.67 -1.76", "C -1.46 -0.24 2.15", "C -0.65 -1.42 -2.10", "C 0.45 -2.14 -1.47", "C -1.49 -2.15 0.45", "C 0.41 1.61 2.10", "C -2.32 0.67 1.24", "C 2.25 -0.19 -1.56", "C 2.20 1.61 0.29", "C -0.51 2.47 1.21", "C -2.45 -1.33 -0.38", "C 1.30 2.47 -0.64", "C 0.36 -2.00 2.10", "C 2.19 -1.99 0.27", "C 2.16 -0.18 2.06", "C -0.50 -2.97 -0.52", "C -0.51 0.68 2.98", "C 1.55 0.87 -2.55", "C 3.09 0.70 -0.61", "C -3.22 -0.24 0.35", "C 1.27 -2.87 1.18", "C -2.25 2.44 -0.60", "C 0.38 3.34 0.27", "C 1.27 -1.08 2.95", "C 0.57 0.10 -3.36", "C 3.06 -1.08 1.17", "C -0.46 2.54 -2.47", "C -2.41 0.89 -2.57", "C 0.39 -3.81 0.33", "C 0.38 -0.20 3.86", "C -3.21 1.63 -1.52", "C -1.36 3.35 -1.50", "C 3.96 -0.19 0.28", "C -2.33 -1.11 3.02", "C 1.30 -2.93 -2.39", "C -2.34 -2.99 1.27", "C -1.42 -2.03 -3.22", "C -1.41 1.72 -3.40", "C 3.11 -1.08 -2.41", "C 1.28 2.49 2.98", "C -3.25 -2.06 -1.44", "C -3.19 1.57 2.09", "C 3.08 2.50 1.17", "C -4.06 0.67 -0.61", "C -1.39 3.37 2.08", "C -0.51 -2.90 3.00", "C 3.08 -2.89 -0.60", "C 2.19 3.38 -1.51", "C -1.40 -3.80 -1.46", "C 3.06 0.69 2.96", "C -0.49 4.25 -0.61", "C -3.21 -2.01 2.12", "C -0.46 0.81 -4.24", "C 2.17 -1.97 -3.26", "C -1.39 1.58 3.86", "C -2.32 -2.92 -2.35", "C -4.11 -1.11 1.23", "C 2.34 1.70 -3.37", "C 1.28 -1.05 -4.13", "C -2.28 2.47 2.97"]}, "warnings_in_any_run_including_those_set_aside": {"cutoff_below_recommended": "The cutoff of 420 eV is below the recommended 500 eV.", "lost_moment": "An atom or the cell lost its initial magnetic moment.", "neb_end_point": "The last end point has a residual force of 0.286 eV/Å, so the barrier from this end point is underestimated.", "barrier_in_doubt": "The path is highest at an end point, so it has no barrier, to the accuracy of force_tolerance.", "neb_electronic_states": "The barrier may be based on energies from two different electronic states."}, "run_times": ["a first look at one charge, with several r²SCAN relaxations side by side, in our DFT code (129 atoms): 163 s on 16 vCPUs (AMD EPYC).", "a stretch of the search, which is many r²SCAN relaxations and elastic bands, in our DFT code, 7 runs (129 to 433 atoms): 1,009 to 6,691 s each on 16 vCPUs (AMD EPYC).", "r²SCAN single point, in our DFT code, 2 runs (129 atoms): 11 to 14 s each on 16 vCPUs (AMD EPYC).", "r²SCAN single point, at the higher cutoff and on the finer mesh, in our DFT code, 2 runs (433 atoms): 63 to 64 s each on 16 vCPUs (AMD EPYC, Intel Xeon).", "relaxations in r²SCAN and then in HSE06, in our DFT code (129 atoms): 73 s on 16 vCPUs (AMD EPYC).", "elastic bands in r²SCAN and then in HSE06, with their ends' relaxations, in our DFT code (129 atoms): 997 s on 16 vCPUs (AMD EPYC).", "HSE06 single point, in our DFT code (129 atoms): 36 s on 16 vCPUs (AMD EPYC).", "r²SCAN single points that test a closed shell against spin-polarised states, in our DFT code (433 atoms): 218 s on 16 vCPUs (AMD EPYC).", "r²SCAN and HSE06 single points that test a closed shell against spin-polarised states, in our DFT code, 2 runs (129 atoms): 136 to 193 s each on 16 vCPUs (AMD EPYC, Intel Xeon)."]}